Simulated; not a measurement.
{"formula": "Fe3(P2O7)2", "space_group": "P2_1/c", "property": "relaxed structure and formation energy", "method": {"name": "r²SCAN+U (U = 2.5 eV on Fe)", "program": "dft", "known_error": "On oxides and halides with a U in our tests, it missed measured formation enthalpies by 0.03 eV per atom and volumes by 1% on average. Its competing phases and elements may have used any of our builds. Put on one zero, their energies agreed within 0.13 meV per atom in nine of ten, but about one magnetic run in fifty ended in another state."}, "notes": ["A learned potential took the relaxation's first steps, and DFT finished it. No distortion of lower symmetry was looked for, except any that an order of spins or orbitals brings, so the crystal may be unstable against one.", "The hull is built from a list of measured and predicted phases of these elements, in the same method. Most of those were relaxed by a learned potential and then loosely by DFT, which in a few left the potential's cell as it was.", "The energies of the metals with a U, and of O₂, F₂ and Cl₂, each have a shift that is fitted to measured formation enthalpies.", "A label such as Fe1 counts that element's sites, in the structure's order.", "The formation energy is relative to Fe's fitted energy, black P (measured enthalpies usually start from red P or else from white P, which lies higher) and O₂'s fitted energy.", "The relaxed crystal is itself among the listed phases, one from the Materials Project.", "Its gap is called direct or indirect in the zone of the magnetic cell, which is twice as large as the crystal's primitive cell and folds its bands.", "In our tests on oxides, the gap in r²SCAN with a U missed measured ones by 0.5 eV on average, and was about as often too wide as too narrow.", "r²SCAN+U can choose the wrong magnetic order, or give one to a crystal that really has none."], "caution": "Some of these results are doubtful; see the notes after them.", "values": {"formation_energy_eV_per_atom": -2.225, "energy_above_hull_meV_per_atom": 22, "band_gap_eV": 1.01, "gap_is_direct": true, "least_direct_gap_eV": 1.01, "density_g_per_cm3": 3.48, "volume_Å3_per_atom": 11.72, "magnetic_order": "antiferromagnetic", "kind_of_order_is_decided_in_this_method": true, "net_moment_μB_per_formula_unit": 0.0, "dimensions_of_bonding": 3, "is_polar": false, "nearest_neighbours_Å": {"P–O": 1.49, "Fe–O": 1.93}, "neighbours": {"Fe1": "6 O (2 at 2.02, 2 at 2.14 and 2 at 2.24 Å) [FeO₆ octahedron, uneven bonds, angles 76 to 104°]", "Fe2": "6 O at 1.93 to 2.15 Å [FeO₆ octahedron, uneven bonds, angles 75 to 99°]", "P1 and P2": "4 O at 1.49 to 1.60 Å", "O1, O2 and O4": "1 P at 1.53 to 1.56 Å and 2 Fe at 2.04 to 2.24 Å", "O3, O6 and O7": "1 P at 1.49 to 1.51 Å and 1 Fe at 1.93 to 2.02 Å (P–O–Fe 126 to 133°)", "O5": "2 P at 1.59 and 1.60 Å (135° apart)"}, "shortest_distances_of_other_pairs_Å": {"Fe–Fe": 3.17}, "lowest_mixture_of_other_formulas": [{"formula": "Fe7(PO4)6", "space_group": "P-1", "share_of_atoms": 0.587, "formation_energy_eV_per_atom": -2.199, "structure_is_from": "the Materials Project"}, {"formula": "FeP3O9", "space_group": "Cc", "share_of_atoms": 0.413, "formation_energy_eV_per_atom": -2.302, "structure_is_from": "the Materials Project"}], "energy_above_that_mixture_meV_per_atom": 16}, "measured": ["Measured on Fe3P4O14 (Pnma): volume 13.26 Å³/atom (293 K, diffraction)."], "structure": {"cell": {"a": 7.198, "b": 7.792, "c": 9.363, "beta": 110.41}, "sites": [["Fe", "2a", 0, 0, 0], ["Fe", "4e", 0.1961, 0.1311, 0.533], ["P", "4e", 0.1175, 0.7111, 0.8038], ["P", "4e", 0.4049, 0.0542, 0.2948], ["O", "4e", 0.0115, 0.2184, 0.8652], ["O", "4e", 0.0382, 0.5767, 0.8915], ["O", "4e", 0.1532, 0.6224, 0.3867], ["O", "4e", 0.2767, 0.1369, 0.1431], ["O", "4e", 0.3188, 0.6353, 0.7967], ["O", "4e", 0.3808, 0.1517, 0.4268], ["O", "4e", 0.381, 0.5206, 0.1871]], "relaxed_in": "r²SCAN+U (U = 2.5 eV on Fe)", "before_relaxation": {"source": "a calculated one from the Materials Project", "space_group": "P2_1/c", "cell": {"a": 7.302, "b": 7.896, "c": 9.529, "beta": 111.12}, "sites": [["Fe", "2a", 0, 0, 0], ["Fe", "4e", 0.1939, 0.1348, 0.5293], ["P", "4e", 0.1156, 0.7109, 0.8044], ["P", "4e", 0.403, 0.0522, 0.2954], ["O", "4e", 0.0055, 0.2163, 0.8662], ["O", "4e", 0.0335, 0.5792, 0.8903], ["O", "4e", 0.1473, 0.6207, 0.3824], ["O", "4e", 0.2824, 0.1295, 0.1398], ["O", "4e", 0.3188, 0.6356, 0.8046], ["O", "4e", 0.3703, 0.157, 0.4188], ["O", "4e", 0.3823, 0.516, 0.179]]}}, "notes_on_the_results": {"notes": ["Through its 6 O, each Fe shares edges with 2 Fe, and corners with 6 P. Through its 4 O, P1 shares corners with 5 Fe and 1 P (P–O–P 135°). Through its 4 O, P2 shares corners with 4 Fe and 1 P (P–O–P 135°).", "The crystal lies 22 meV per atom above another structure of this formula, one from the Materials Project in space group Pnma. That structure has a formation energy of −2.247 eV per atom and 13.5 Å³ per atom, and is listed with 84 atoms in its primitive cell. On its own mesh of k-points, that structure's gap is 1.3 eV in r²SCAN+U (a full calculation may find another magnetic order, and a gap that differs by about 1 eV). The Materials Project or the COD lists a sample in that space group.", "Occupations of the d shells' natural orbitals, out of 1 for each spin, with U = 2.5 eV on Fe: Fe1, majority 1.00 × 3, 0.99 × 2 and minority 0.94, 0.12, 0.07, 0.04, 0.03; Fe2, majority 1.00 × 3, 0.99 × 2 and minority 0.24, 0.19, 0.11, 0.09, 0.08.", "The electrons with a U may settle in several states, and this is the lowest that a search found in this cell."]}, "run_times": {"relaxation_and_ground_state": ["The learned potential PET-OMat, first guess at the structure, which DFT may not use (42 atoms): 14 s on 4 vCPUs (AMD EPYC).", "r²SCAN+U single point (42 atoms, 24 k-points, spin-polarised): 18 s on 16 vCPUs (AMD EPYC).", "r²SCAN+U single point, 6 runs (spin-polarised): from 37 s (42 atoms, 24 k-points) to 11 min (42 atoms, 96 k-points) on 4 vCPUs, summing to 17 min.", "r²SCAN+U single point, 2 runs (42 atoms, spin-polarised): 4 s (80 k-points) and 4 s (96 k-points) on one H100 GPU.", "r²SCAN+U search for the lowest filling of the orbitals, 2 runs (spin-polarised, light settings): 61 s (84 atoms, 3 k-points) and 2.4 min (42 atoms, 6 k-points) on 4 vCPUs.", "r²SCAN+U relaxation (42 atoms, 48 k-points, spin-polarised, 7 steps): 66 s on 16 vCPUs (AMD EPYC).", "r²SCAN+U relaxation (42 atoms, 48 k-points, spin-polarised, 5 steps): 7 s on one H100 GPU.", "r²SCAN+U single point, 23 runs: from 13 s (42 atoms, 48 k-points, light settings) to 2.4 min (84 atoms, 48 k-points, spin-polarised) on 16 vCPUs (AMD EPYC), summing to 17 min.", "r²SCAN+U single point with band energies, 2 runs (84 atoms, 48 k-points, spin-polarised): 8 s (bands at 43 k-points) and 9 s (bands at 83 k-points) on one H100 GPU.", "Together these used 6.1 vCPU-hours and 32 s of an H100."]}}